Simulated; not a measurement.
{"formula": "Mg2HF3", "space_group": "Amm2", "property": "relaxed structure and formation energy", "method": {"name": "r²SCAN", "program": "dft", "known_error": "On oxides and halides in our tests, it missed measured formation enthalpies by 0.07 eV per atom and volumes by 1% on average. Its competing phases and elements may have used any of our builds. Put on one zero, their energies agreed within 0.13 meV per atom in nine of ten, but about one magnetic run in fifty ended in another state."}, "notes": ["A learned potential took the relaxation's first steps, and DFT finished it. No distortion of lower symmetry was looked for, except any that an order of spins or orbitals brings, so the crystal may be unstable against one.", "The hull is built from a list of measured and predicted phases of these elements, in the same method. Most of those were relaxed by a learned potential and then loosely by DFT, which in a few left the potential's cell as it was.", "A label such as Mg1 counts that element's sites, in the structure's order.", "The formation energy is relative to hcp Mg, H₂ molecules and F₂ molecules.", "The gap of a halide in r²SCAN is typically 25 to 35% too narrow, by our tests."], "structure": {"cell": {"a": 3.039, "b": 6.556, "c": 6.443}, "sites": [["Mg", "2a", 0, 0, 0], ["Mg", "2b", 0.5, 0, 0.4922], ["H", "2a", 0, 0, 0.3], ["F", "2a", 0, 0, 0.6924], ["F", "4e", 0.5, 0.1971, 0.9972]], "relaxed_in": "r²SCAN", "before_relaxation": {"source": "a calculated one from the Open Quantum Materials Database", "space_group": "Amm2", "cell": {"a": 3.001, "b": 6.461, "c": 6.307}, "sites": [["Mg", "2a", 0, 0, 0], ["Mg", "2b", 0.5, 0, 0.4866], ["H", "2a", 0, 0, 0.2968], ["F", "2a", 0, 0, 0.69], ["F", "4e", 0.5, 0.1984, 0.9945]]}}, "values": {"formation_energy_eV_per_atom": -2.929, "energy_above_hull_meV_per_atom": 14, "cohesive_energy_eV_per_atom": 4.33, "band_gap_eV": 6.57, "gap_is_direct": true, "least_direct_gap_eV": 6.57, "density_g_per_cm3": 2.76, "volume_Å3_per_atom": 10.7, "magnetic_order": "none", "dimensions_of_bonding": 3, "is_polar": true, "nearest_neighbours_Å": {"Mg–H": 1.93, "Mg–F": 1.98}, "neighbours": {"Mg1": "1 H at 1.93 Å and 5 F (1 at 1.98 and 4 at 1.99 Å) [MgHF₅ octahedron, angles 81 to 99°]", "Mg2": "2 H at 1.96 Å and 4 F at 1.99 Å [MgH₂F₄ octahedron, angles 80 to 102°]", "H": "3 Mg (1 at 1.93 and 2 at 1.96 Å)", "F1": "3 Mg (1 at 1.98 and 2 at 1.99 Å)", "F2": "3 Mg at 1.99 Å"}, "shortest_distances_of_other_pairs_Å": {"Mg–Mg": 3.04}, "lowest_mixture_of_other_formulas": [{"formula": "MgF2", "space_group": "P4_2/mnm", "share_of_atoms": 0.75, "formation_energy_eV_per_atom": -3.835, "structure_is_from": "the Materials Project"}, {"formula": "MgH2", "space_group": "P4_2/mnm", "share_of_atoms": 0.25, "formation_energy_eV_per_atom": -0.265, "structure_is_from": "the Materials Project"}], "energy_above_that_mixture_meV_per_atom": 14}, "notes_on_the_results": {"notes": ["Through its 1 H and 5 F, Mg1 shares edges with 2 Mg, and corners with 8 Mg (Mg–H/F–Mg 129 to 130°). Through its 2 H and 4 F, Mg2 shares edges with 2 Mg, and corners with 8 Mg (Mg–H/F–Mg 129 to 130°).", "Another structure of this formula, one from Alexandria in space group Imma, lies 1 meV per atom above the crystal, which counts as a tie, and has nearly the same volume.", "No moments survive from a start with parallel spins.", "The band gap is direct, at the zone-boundary point k = (0.5, 0, 0). Here k is in the reciprocal axes of the conventional cell."]}, "run_times": {"relaxation_and_ground_state": ["The learned potential PET-MAD, first guess at the structure, which DFT may not use (6 atoms): 13 s on 4 vCPUs (AMD EPYC).", "r²SCAN single point, 2 runs (6 atoms): 9 s (128 k-points, spin-polarised) and 9 s (576 k-points) on 4 vCPUs (Intel Xeon).", "r²SCAN relaxation (6 atoms, 128 k-points, 5 steps): 6 s on 4 vCPUs (Intel Xeon).", "r²SCAN single point with band energies, 2 runs (6 atoms, 128 k-points): 5 s (bands at 4 k-points) and 15 s (bands at 155 k-points) on 4 vCPUs (Intel Xeon).", "Together these used 3.8 vCPU-minutes."]}}